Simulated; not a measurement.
{"formula": "Sr2CaWN4", "space_group": "Pmn2_1", "property": "infrared spectrum", "method": {"name": "r²SCAN, from the harmonic vibrations at Γ and the Born charges", "program": "dft", "known_error": "In our tests of r²SCAN on 200 measured infrared and Raman lines of 41 crystals, half of the frequencies were within 1.6% and nine in ten within 7%, soft ones worst, but no intensity was compared with a measurement."}, "notes": ["By symmetry, the optical modes are 10A2, seen in Raman spectra alone; and 13A1 + 9B1 + 13B2, seen in both Raman and infrared spectra.", "Only a few kinds of bond are examined in naming a mode's motion, so it may also stretch others.", "The lines are at their harmonic, transverse frequencies. Stability away from Γ wasn't calculated. Intensities are areas, averaged over directions and for a mole of the formula as it's written. A relative one has the largest as 100, and is null where symmetry forbids the line. Brackets give the direction of the field that is absorbed. Only the main shares of the kinetic energy are given.", "The values leave out spin–orbit coupling.", "The remaining notes are on the crystal's structure and ground state.", "The gap in r²SCAN is typically 20 to 30% too narrow, by our tests."], "caution": "Some of these results are doubtful; see the notes after them.", "values": {"infrared_active_lines": 35, "strongest_line_cm-1": 646, "its_intensity_km_per_mol": 1879, "total_intensity_km_per_mol": 7422, "highest_polar_longitudinal_frequency_cm-1": 891, "lines": [{"frequency_cm-1": 69, "symmetry": "A2", "relative_intensity": null, "raman_active": true, "kinetic_energy": "Sr 60%, W 21%"}, {"frequency_cm-1": 97, "symmetry": "A2", "relative_intensity": null, "raman_active": true, "kinetic_energy": "Sr 54%, W 31%"}, {"frequency_cm-1": 102, "symmetry": "A1 (∥ c)", "relative_intensity": 0, "raman_active": true, "kinetic_energy": "W 53%, Sr 34%", "motion": "shifts WN₄ groups"}, {"frequency_cm-1": 108, "symmetry": "B2 (∥ b)", "relative_intensity": 0, "raman_active": true, "kinetic_energy": "W 66%, Sr 20%", "motion": "shifts WN₄ groups"}, {"frequency_cm-1": 108, "symmetry": "B1 (∥ a)", "relative_intensity": 0, "raman_active": true, "kinetic_energy": "Sr 88%"}, {"frequency_cm-1": 118, "symmetry": "A1 (∥ c)", "relative_intensity": 0, "raman_active": true, "kinetic_energy": "Sr 51%, Ca 23%"}, {"frequency_cm-1": 126, "symmetry": "A2", "relative_intensity": null, "raman_active": true, "kinetic_energy": "Sr 71%"}, {"frequency_cm-1": 134, "symmetry": "B2 (∥ b)", "relative_intensity": 0, "raman_active": true, "kinetic_energy": "Sr 65%, Ca 19%"}, {"frequency_cm-1": 135, "symmetry": "A2", "relative_intensity": null, "raman_active": true, "kinetic_energy": "Sr 70%, Ca 23%"}, {"frequency_cm-1": 142, "symmetry": "B1 (∥ a)", "relative_intensity": 1, "raman_active": true, "kinetic_energy": "Sr 90%"}, {"frequency_cm-1": 150, "symmetry": "A1 (∥ c)", "relative_intensity": 11, "raman_active": true, "kinetic_energy": "Sr 58%, W 31%"}, {"frequency_cm-1": 155, "symmetry": "B1 (∥ a)", "relative_intensity": 1, "raman_active": true, "kinetic_energy": "Sr 63%, W 17%"}, {"frequency_cm-1": 171, "symmetry": "B2 (∥ b)", "relative_intensity": 2, "raman_active": true, "kinetic_energy": "Sr 72%"}, {"frequency_cm-1": 192, "symmetry": "B2 (∥ b)", "relative_intensity": 9, "raman_active": true, "kinetic_energy": "Sr 53%, W 32%"}, {"frequency_cm-1": 193, "symmetry": "A1 (∥ c)", "relative_intensity": 1, "raman_active": true, "kinetic_energy": "Sr 75%, W 20%"}, {"frequency_cm-1": 194, "symmetry": "B1 (∥ a)", "relative_intensity": 14, "raman_active": true, "kinetic_energy": "Ca 82%"}, {"frequency_cm-1": 198, "symmetry": "A2", "relative_intensity": null, "raman_active": true, "kinetic_energy": "Ca 55%, Sr 28%"}, {"frequency_cm-1": 207, "symmetry": "B2 (∥ b)", "relative_intensity": 0, "raman_active": true, "kinetic_energy": "Ca 68%, Sr 23%"}, {"frequency_cm-1": 212, "symmetry": "A1 (∥ c)", "relative_intensity": 3, "raman_active": true, "kinetic_energy": "Ca 86%"}, {"frequency_cm-1": 244, "symmetry": "A1 (∥ c)", "relative_intensity": 6, "raman_active": true, "kinetic_energy": "Ca 52%, Sr 30%"}, {"frequency_cm-1": 250, "symmetry": "B2 (∥ b)", "relative_intensity": 0, "raman_active": true, "kinetic_energy": "Ca 67%, Sr 19%"}, {"frequency_cm-1": 278, "symmetry": "A2", "relative_intensity": null, "raman_active": true, "kinetic_energy": "N 84%", "motion": "turns WN₄ groups"}, {"frequency_cm-1": 286, "symmetry": "B1 (∥ a)", "relative_intensity": 0, "raman_active": true, "kinetic_energy": "N 81%", "motion": "turns WN₄ groups"}, {"frequency_cm-1": 304, "symmetry": "B2 (∥ b)", "relative_intensity": 0, "raman_active": true, "kinetic_energy": "N 74%, Ca 19%"}, {"frequency_cm-1": 307, "symmetry": "A2", "relative_intensity": null, "raman_active": true, "kinetic_energy": "N 89%", "motion": "turns WN₄ groups"}, {"frequency_cm-1": 321, "symmetry": "A1 (∥ c)", "relative_intensity": 1, "raman_active": true, "kinetic_energy": "N 78%, Ca 17%", "motion": "turns WN₄ groups"}, {"frequency_cm-1": 326, "symmetry": "B1 (∥ a)", "relative_intensity": 0, "raman_active": true, "kinetic_energy": "N 99%", "motion": "turns WN₄ groups"}, {"frequency_cm-1": 366, "symmetry": "A1 (∥ c)", "relative_intensity": 17, "raman_active": true, "kinetic_energy": "N 87%", "motion": "bends WN₄ groups"}, {"frequency_cm-1": 400, "symmetry": "B2 (∥ b)", "relative_intensity": 3, "raman_active": true, "kinetic_energy": "N 88%", "motion": "bends WN₄ groups"}, {"frequency_cm-1": 408, "symmetry": "A1 (∥ c)", "relative_intensity": 4, "raman_active": true, "kinetic_energy": "N 96%", "motion": "bends WN₄ groups"}, {"frequency_cm-1": 410, "symmetry": "B2 (∥ b)", "relative_intensity": 17, "raman_active": true, "kinetic_energy": "N 93%", "motion": "bends WN₄ groups"}, {"frequency_cm-1": 415, "symmetry": "B1 (∥ a)", "relative_intensity": 8, "raman_active": true, "kinetic_energy": "N 95%", "motion": "bends WN₄ groups"}, {"frequency_cm-1": 419, "symmetry": "A2", "relative_intensity": null, "raman_active": true, "kinetic_energy": "N 96%", "motion": "bends WN₄ groups"}, {"frequency_cm-1": 489, "symmetry": "B1 (∥ a)", "relative_intensity": 13, "raman_active": true, "kinetic_energy": "N 96%", "motion": "bends WN₄ groups"}, {"frequency_cm-1": 496, "symmetry": "A2", "relative_intensity": null, "raman_active": true, "kinetic_energy": "N 97%", "motion": "bends WN₄ groups"}, {"frequency_cm-1": 498, "symmetry": "B2 (∥ b)", "relative_intensity": 2, "raman_active": true, "kinetic_energy": "N 92%", "motion": "bends WN₄ groups"}, {"frequency_cm-1": 499, "symmetry": "A1 (∥ c)", "relative_intensity": 0, "raman_active": true, "kinetic_energy": "N 92%", "motion": "bends WN₄ groups"}, {"frequency_cm-1": 646, "symmetry": "B1 (∥ a)", "relative_intensity": 100, "raman_active": true, "kinetic_energy": "N 90%", "motion": "stretches W–N antisymmetrically"}, {"frequency_cm-1": 672, "symmetry": "A1 (∥ c)", "relative_intensity": 1, "raman_active": true, "kinetic_energy": "N 90%", "motion": "stretches W–N antisymmetrically"}, {"frequency_cm-1": 695, "symmetry": "A2", "relative_intensity": null, "raman_active": true, "kinetic_energy": "N 90%", "motion": "stretches W–N antisymmetrically"}, {"frequency_cm-1": 718, "symmetry": "A1 (∥ c)", "relative_intensity": 87, "raman_active": true, "kinetic_energy": "N 92%", "motion": "stretches W–N antisymmetrically"}, {"frequency_cm-1": 718, "symmetry": "B2 (∥ b)", "relative_intensity": 78, "raman_active": true, "kinetic_energy": "N 91%", "motion": "stretches W–N antisymmetrically"}, {"frequency_cm-1": 749, "symmetry": "B2 (∥ b)", "relative_intensity": 7, "raman_active": true, "kinetic_energy": "N 93%", "motion": "stretches W–N antisymmetrically"}, {"frequency_cm-1": 885, "symmetry": "A1 (∥ c)", "relative_intensity": 4, "raman_active": true, "kinetic_energy": "N 99%", "motion": "stretches W–N symmetrically"}, {"frequency_cm-1": 888, "symmetry": "B2 (∥ b)", "relative_intensity": 2, "raman_active": true, "kinetic_energy": "N 99%", "motion": "stretches W–N symmetrically"}]}, "structure": {"cell": {"a": 7.669, "b": 6.862, "c": 5.637}, "sites": [["Sr", "4b", 0.2443, 0.1762, 0], ["Ca", "2a", 0, 0.3563, 0.4923], ["W", "2a", 0, 0.6703, 0.9682], ["N", "2a", 0, 0.4103, 0.0739], ["N", "2a", 0, 0.6605, 0.6416], ["N", "4b", 0.2099, 0.8042, 0.044]], "relaxed_in": "r²SCAN", "starting_structure": "a calculated one from the Alexandria database"}, "ground_state": {"method": "r²SCAN", "program": "dft", "energy_above_hull_meV_per_atom": 55, "magnetic_order": "none"}, "notes_on_the_results": {"notes": ["The second strongest line, at 718 cm⁻¹, is 87% as strong as the strongest, so a small error could make them change places.", "The Born charges, as means over directions and each element's atoms, are 2.33 for Sr, 2.34 for Ca, 3.04 for W and −2.51 for N. A line's dipole needn't follow from the mean Born charges, since their principal values run from 1.78 to 2.63 for Ca and from −4.32 to −1.34 for N.", "In this method a strain lowers the structure's energy, so it is mechanically unstable, and these values are for it undistorted."]}, "run_times": {"this_property": ["r²SCAN DFPT Γ-point phonons, permittivity and Born charges with their ground state (16 atoms, 48 k-points, further k-points of its own for the field's response): 1.8 min on 16 vCPUs (Intel Xeon)."]}}